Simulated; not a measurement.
{"formula": "LiMoF6", "space_group": "C2/m", "property": "refractive index and optical absorption", "method": {"name": "r²SCAN+U by independent particles, moved to HSE06's gap, without excitons, local fields, phonons or spin–orbit coupling", "program": "dft", "known_error": "We have no test on magnets, and in our tests on 54 other crystals with direct gaps over 1.2 eV, it missed the refractive index measured below the gap by 3% on average."}, "notes": ["In a magnet one shift for all transitions is crude, and those within an ion's own shell, which colour many such crystals, are missing.", "The onsets share the error of HSE06's gap. In our one test on a magnet of a 4d or 5d metal HSE06's gap was about 2 eV wider than the measured one, and in 44 magnetic insulators of 3d metals it missed by 0.7 eV on average.", "Coordinates of k are in the reciprocal axes of the conventional cell.", "The remaining notes are on the crystal's structure and ground state.", "The gap in r²SCAN+U may be too narrow, but a U on Mo or W can also open a gap in a crystal that is really a metal.", "r²SCAN+U can choose the wrong magnetic order, or give one to a crystal that really has none.", "A U can give moments to a compound with one d electron that really has none, as it does the metal SrVO₃, and VO₂, whose ions really pair.", "With a U, an order of the d orbitals can distort a crystal far more than it really does."], "caution": "The crystal's structure or ground state is in some doubt; see the notes after the results.", "structure": {"cell": {"a": 9.06, "b": 5.582, "c": 5.211, "beta": 124.7}, "sites": [["Li", "2a", 0, 0, 0], ["Mo", "2d", 0, 0.5, 0.5], ["F", "4i", 0.2559, 0, 0.1468], ["F", "8j", 0.0517, 0.2564, 0.3138]], "relaxed_in": "r²SCAN+U (U = 2.7 eV on Mo)", "starting_structure": "a calculated one, made by putting other elements into a structure from the Materials Project or the Crystallography Open Database and relaxing it with the learned potential PET-OMat"}, "values": {"refractive_index_at_long_wavelengths": 1.6, "electronic_permittivity": 2.57, "refractive_index_at_589_nm": 1.65, "birefringence_at_long_wavelengths": 0.019, "birefringence_at_589_nm": 0.01, "abbe_number": null, "onset_of_direct_absorption_at_1_per_μm_eV": 2.26, "onset_above_band_gap_eV": 0.07, "onset_of_direct_absorption_at_10_per_μm_eV": 5.46, "direct_absorption_at_589_nm_per_μm": 0, "efficiency_of_an_ideal_solar_cell_0.5_μm_thick_by_direct_absorption_percent": 4.4}, "ground_state": {"method": "r²SCAN+U", "program": "dft", "energy_above_hull_meV_per_atom": 0, "magnetic_order": "ferromagnetic", "kind_of_order_is_decided_in_this_method": false}, "notes_on_the_results": {"notes": ["Every transition is moved up by 0.54 eV, which makes the least direct gap 2.20 eV, as in HSE06. That is also its band gap, to within 0.02 eV.", "The transition across r²SCAN+U's least direct gap, at the zone-boundary point k = (1, 0, 0), is forbidden or nearly so: its Kane energy 2|p|²/m is under 0.01 eV. No transition at that point up to 3.0 eV higher has a mean Kane energy of 1 eV.", "Some polarisation reaches 1 per μm at 2.24 eV, and at 2.32 eV all of them do, a spread of 0.08 eV. The first polarisation lies at 55° from c and the last along b, 90° apart.", "Up to 9 eV, the mean ε₂, smoothed by 0.1 eV, has peaks of 3.9 at 6.1 eV and 2.1 at 7.2 eV.", "The mean index doesn't rise from 656 nm to 486, where it is 1.63 and 1.62, so it has no Abbe number.", "Sunlight (AM1.5G) offers 10.8 mA/cm² above the band gap of 2.19 eV, of which a film 500 nm thick on a mirror, with no reflection at its front, absorbs 2.6. With only the radiative loss of a perfect absorber with that gap, a film's efficiency would be 4.4%.", "The remaining notes are on the crystal's structure and ground state.", "The crystal's relaxation moved far from the starting structure.", "The crystal's relaxation began in space group Fm-3m with 8 atoms in the primitive cell, and didn't keep that symmetry.", "The magnetic order is undecided, since the lowest states are too close to rank with confidence.", "The gap depends on the order: in r²SCAN+U and on the same k-points, another state, with opposed spins and no net moment, has a gap that is 0.06 eV wider."]}, "run_times": {"this_property": ["HSE06 single point with band energies (8 atoms, 4×4×4 k-mesh, bands at 3 k-points, spin-polarised): 14 s on 16 vCPUs (AMD EPYC).", "r²SCAN+U single point with independent-particle optics (8 atoms, 384 k-points, 60 bands, k·p interpolation between the k-points, spin-polarised): 25 s on 16 vCPUs (Intel Xeon).", "r²SCAN+U single point with independent-particle optics (8 atoms, 384 k-points, 1 k-point for the optics, 17 empty bands, spin-polarised): 25 s on 16 vCPUs (AMD EPYC).", "Together these used 17 vCPU-minutes."]}}